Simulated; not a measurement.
{"formula": "Tl9InTe6", "space_group": "I4/m", "property": "Bader charges", "method": {"name": "r²SCAN+rVV10, with Bader's analysis of the density", "program": "our DFT code", "known_error": "In our tests on over 100 crystals, our DFT code's and VASP's mean charges of an element differed by 0.01 e in the median, and by about 0.3 e at most, in perchlorates, where our DFT code's match a calculation with all the electrons."}, "notes": ["A Bader charge is not an oxidation state: in a salt it's usually smaller, and in an alloy it also counts how the atoms share the space.", "Our own script averages the atoms' charges, and gives any maximum of the density on a bond between two like atoms of a non-metal or metalloid to those atoms.", "Electrons between the atoms, as in an electride, count as an atom's unless the density has a maximum there.", "The values leave out spin–orbit coupling."], "caution": "The crystal's structure or ground state is in some doubt; see the notes after the results.", "structure": {"cell": {"a": 8.898, "c": 12.81}, "sites": [["Tl", "2a", 0, 0, 0], ["Tl", "16i", 0.145, 0.3517, 0.16], ["In", "2b", 0, 0, 0.5], ["Te", "4e", 0, 0, 0.2682], ["Te", "8h", 0.1751, 0.6483, 0]], "relaxed_in": "r²SCAN+rVV10", "starting_structure": "a calculated one from the Alexandria database"}, "values": {"mean_charges_e": {"Tl": 0.39, "In": 0.83, "Te": -0.73}, "mean_basin_volumes_Å3": {"Tl": 28.7, "In": 21.2, "Te": 37.9}}, "ground_state": {"method": "r²SCAN+rVV10", "program": "our DFT code", "energy_above_hull_meV_per_atom": 6, "magnetic_order": "none"}, "notes_on_the_results": {"notes": ["The remaining notes are on the crystal's structure and ground state.", "The ground state's bands, in r²SCAN+rVV10, touch or overlap only slightly, and that functional can close a real gap."]}, "run_times": {"this_property": ["Our DFT code, r²SCAN+rVV10 single point with Bader charges (16 atoms, 75 k-points): 21 s on 16 vCPUs (Intel Xeon)."]}}